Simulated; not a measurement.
{"formula": "Fe4Co2SnSi", "space_group": "P-4m2", "property": "magnetic ground state among collinear orders", "method": {"name": "r²SCAN", "program": "dft", "known_error": "On metals of V to Ni other than oxides and halides in our tests, it told rightly whether a magnet has a net moment or is an antiferromagnet in 82 of 96, made strong magnets' net moments 14% too large on average, and gave moments to 13 of 22 that have no magnetic order. Its competing phases and elements may have used any of our builds. Put on one zero, their energies agreed within 0.13 meV per atom in nine of ten, but about one magnetic run in fifty ended in another state."}, "notes": ["The moments are spins alone, and a site's is that within a sphere whose radius is about 0.4 of its atom's shortest bond.", "A label such as Fe1 counts that element's sites, in the structure's order.", "The values with spin–orbit coupling rest on a further run, with no atom moved and the spins started along c. All the others leave it out.", "Moments that are too large can reverse the polarisation's sign, as they do in iron.", "r²SCAN puts the magnetic metals Cr, Fe and Co too low in energy beside many of their compounds, so one that has been made can seem unstable, most of all where that element is among its competing phases. r²SCAN puts grey tin, the reference for Sn, about 0.1 eV per atom too far below white tin, the metal (against the real difference in Mehl et al., arXiv:2010.07168). So a metal's formation energy can be about 0.1 eV too high for each Sn atom, as our fit to measured intermetallics also finds, with a wide scatter. That changes its energy above the hull only where elemental Sn is a competing phase.", "In our tests r²SCAN made most magnetic metals' net moments too large, a few by over half. A weak moment can be several times too large, and even a large one may not be real."], "caution": "Some of these results are doubtful; see the notes after them.", "values": {"magnetic_order": "ferromagnetic", "kind_of_order_is_decided_in_this_method": true, "net_moment_μB_per_formula_unit": 12.03, "magnetisation_T": 1.45, "site_moments_μB": {"Fe1": 2.95, "Fe2": 2.79, "Fe3": 2.13, "Co": 1.37, "Sn": -0.05, "Si": -0.06}, "spin_polarisation_at_fermi_level_percent": -39, "with_spin_orbit": {"sizes_of_spin_moments_μB": {"Fe": {"from": 2.12, "to": 2.95}, "Co": 1.37}, "net_spin_moment_μB_per_formula_unit": 12.0}, "without_it_on_the_same_k_points": {"sizes_of_spin_moments_μB": {"Fe": {"from": 2.12, "to": 2.95}, "Co": 1.37}, "net_spin_moment_μB_per_formula_unit": 12.01}, "list_of_orders": [{"order": "parallel spins", "energy_meV_per_magnetic_atom": 0}, {"order": "spins opposed in 1/4 of the Co–Fe2 pairs at 2.43 Å, 1/4 of the Fe1–Fe3 pairs at 2.57 Å and none of the Co–Fe3 pairs at 2.70 Å", "energy_meV_per_magnetic_atom": 90}, {"order": "spins opposed in all of the Co–Fe2 pairs at 2.43 Å, none of the Fe1–Fe3 pairs at 2.57 Å and none of the Co–Fe3 pairs at 2.70 Å (1.1 μB on Co)", "energy_meV_per_magnetic_atom": 185}]}, "structure": {"cell": {"a": 4.063, "c": 5.857}, "sites": [["Fe", "1a", 0, 0, 0], ["Fe", "1c", 0.5, 0.5, 0.5], ["Fe", "2g", 0, 0.5, 0.2688], ["Co", "2g", 0, 0.5, 0.7289], ["Sn", "1b", 0.5, 0.5, 0], ["Si", "1d", 0, 0, 0.5]], "relaxed_in": "r²SCAN", "starting_structure": "a calculated one from the Open Quantum Materials Database"}, "ground_state": {"method": "r²SCAN", "program": "dft", "energy_above_hull_meV_per_atom": 136}, "notes_on_the_results": {"notes": ["By their coarse meshes of k-points, the list's energies can be several meV off.", "The polarisation is averaged over about 0.1 eV, and is negative since it favours the minority spin.", "This is the lowest state found from 21 collinear starts. The list's distances and energies, per Fe or Co atom, are from rougher runs with fewer k-points, on the structure relaxed from parallel spins. With the two compared states relaxed and with the full k-points, the best other state of short period (spins opposed in all of the Co–Fe2 pairs at 2.43 Å, none of Fe1–Fe3 at 2.57 Å and none of Co–Fe3 at 2.70 Å) lies 179 meV per Fe or Co atom higher. An order that turns over less often, as with two layers up and two down, or unevenly, as with one spin in four, lies closer to parallel spins, at +78 meV per Fe or Co atom with the full k-points, but isn't counted as the best other state. The list leaves out further states, from +192 up."]}}